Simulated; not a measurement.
{"formula": "Sr3Mg2Zn7", "space_group": "R-3m", "property": "orbital make-up of the electronic states", "method": {"name": "r²SCAN, with Löwdin's projections of the states", "program": "our DFT code", "known_error": "In our tests on 61 crystals, our DFT code and VASP agreed within 0.05 eV on a centre and 1 point on a share nine times in ten, but another choice of orbitals often changes a share by 10 to 60% of itself, and typically moves a centre by 0.1 eV, or by 0.3 for an early metal's d and 0.7 for a metal's p."}, "notes": ["Our DFT code projects the states on free atoms' orbitals, made orthogonal by Löwdin's method, and our own script averages over energy, so counts and shares are approximate.", "A shell's centre is the mean energy of the middle 80% of its filled states, over all its element's atoms, and its marks are the means around their 10% and 90% points. Its count includes its share of the bonds, so a formally empty shell has one too.", "In our tests against measurement (in arXiv:1505.05245 and arXiv:2007.11150), r²SCAN put the d states of Zn and Cd 1.6 to 3.2 eV too high.", "Energies are from the Fermi level, and states are counted down to −17 eV. A shell may have gaps between its marks, so its centre is a mean and needn't be a level. Weight in a distant band can pull a mark far out, and the centre too.", "Densities of states are of both spins, and are converged to about 5%, except beside narrow peaks and in dips. Those at the Fermi level are averaged over about 0.1 eV, so beside a steep edge they take in its tail.", "The empty d shell of Sr is projected on for the shares, and not for the counts.", "The d shell of Sr is wide enough to take in part of the neighbours' states, so its weight at the Fermi level can be too high."], "caution": "Some of these results are doubtful; see the notes after them.", "values": {"filled_shells": {"Zn 3d": {"electrons_per_atom": 10.0, "centre_eV": -7.28, "lower_mark_eV": -7.6, "upper_mark_eV": -7.0}}, "states_at_the_fermi_level_per_eV_per_atom": 0.44, "mean_states_per_eV_per_atom_in_ranges_from_the_fermi_level": {"−1.5 to 0 eV": 0.45, "−0.3 to 0 eV": 0.51, "0 to 0.3 eV": 0.44, "0 to 1.5 eV": 0.41}, "shares_at_the_fermi_level_percent": {"Sr 4d": 44, "Zn 3d": 1, "the rest": 55}, "states_at_the_fermi_level_per_eV_per_atom_of_its_element": {"Sr 4d": 0.77, "Zn 3d": 0.006}}, "structure": {"cell": {"a": 5.796, "c": 26.853}, "sites": [["Sr", "3a", 0, 0, 0], ["Sr", "6c", 0, 0, 0.1412], ["Mg", "6c", 0, 0, 0.3327], ["Zn", "3b", 0, 0, 0.5], ["Zn", "18h", 0.1676, 0.8324, 0.2491]], "relaxed_in": "r²SCAN", "starting_structure": "a calculated one from the Alexandria database"}, "ground_state": {"method": "r²SCAN", "program": "our DFT code", "energy_above_hull_meV_per_atom": 43, "magnetic_order": "none"}, "notes_on_the_results": {"notes": ["Within 1.5 eV of the Fermi level the density of states, per eV and atom and averaged over about 0.1 eV, is highest (0.63) at −0.30 eV. Within 1.5 eV of the Fermi level it is lowest (0.23) at the lower end of that range.", "The rest of the states lies in shells that aren't named, such as most elements' outer s, or in no orbital, as between the atoms. At the Fermi level it is so large that the named shells are a poor description. Most metals' empty p shells aren't projected on, so their neighbours' counts and shares take in part of that weight."]}, "run_times": {"this_property": ["Our DFT code, r²SCAN single point with density of states, 2 runs (12 atoms, 7×7×7 k-mesh, 13×13×13 k-mesh for the density of states): 27 s each on 16 vCPUs (AMD EPYC).", "Of these, the runs added for the analysis of the shells (methods run: r²SCAN) used 7.2 vCPU-minutes.", "Of these, the runs added for the analysis of the Fermi level (methods run: r²SCAN) used 7.2 vCPU-minutes.", "A calculation may also rest on runs that weren't added for it."]}}